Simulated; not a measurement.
{"material": "amorphous SiO₂/largely crystalline HfO₂ with an oxide layer of 50% Ca and 50% Zr", "family": "dipole layers between amorphous silica and largely crystalline hafnia", "design": {"dopant": "Zr", "codopant": "Ca", "share": 50}, "added_cations_1e14_per_cm2": {"Ca": 3.63, "Zr": 3.63}, "method": "Learned potentials made this structure. NEP89 quenched the two films, and PET-MAD relaxed them, and then, with every mass set to 25 u, melted the middle of the stack at 5000 K, held it at 3200 K for 4.5 ps, cooled it to 1400 K in 9 ps and then to 100 K, and relaxed it. r²SCAN at 500 eV (PAW, Γ point, dipole correction) then relaxed it for up to 12 steps, towards 0.12 eV/Å. Atoms tagged 0 stayed where the potentials put them, and those tagged 2 moved as one body. The undoped stacks' and crystalline oxides' values were calculated beforehand in the DFT code, with the same PAW files. A threshold shift is the vacuum step of a blank, which is the same stack with a layer of HfO₂, less this stack's.", "check_against_measurements": "This method missed its check: for six elements, differences between mean shifts were 0.32 V off, where 0.25 was allowed and predicting no change gives 0.44. That supports a large change's direction, and not its size. The other quantities are unchecked. No measured shift was compared for Ca. No measured shift was compared for Zr.", "limits": "There is no silicon channel, gate metal or fixed charge, and the layer was put at the interface by hand. The potentials have no explicit long-range electrostatics. PET-MAD's energies favour large dipoles more than r²SCAN's do, so it probably exaggerates differences between layers. The slab's free faces can set its gap. The melt's height is fixed by an assumed volume for each oxide, which the added thickness mostly repeats.", "note": "This is one small glass. Its step scatters from glass to glass by 0.6 to 1.2 V, depending on the layer, so only the mean of many is a prediction. A state's shares are as the DFT code divides it among the atoms, and another division would give other shares.", "zero_of_the_shifts": "The blank only adds HfO₂ to HfO₂, which should shift nothing, yet its vacuum step lies 0.26 ± 0.05 V from that of the stack with no layer, for an unknown cause. So the zero of these shifts is unsure by about that much, and those from the blank were mostly more negative than the measured ones.", "threshold_shift_of_all_cells_V": {"mean": -0.482, "standard_error": 0.075, "cells": 127, "mean_from_the_stack_with_no_layer": -0.213}, "r2SCAN": {"vacuum_step_hafnia_less_silica_eV": -0.824, "slab_gap_eV": 4.306, "highest_filled_state_shares": {"Si": 0.01, "O": 0.95, "Hf": 0.02, "Ca": 0.01, "Zr": 0.01}, "lowest_empty_state_shares": {"Si": 0.05, "O": 0.48, "Hf": 0.1, "Ca": 0.06, "Zr": 0.31}, "threshold_shift_V": -0.72, "largest_force_left_eV_per_angstrom": 0.066, "dopants": {"Ca": {"effective_coordination_number": 4.89, "oxygen_bond_angstrom": 2.346, "share_of_its_oxygens_on_Si": 0.37, "share_of_its_oxygens_on_Hf": 0.58}, "Zr": {"effective_coordination_number": 5.16, "oxygen_bond_angstrom": 2.065, "share_of_its_oxygens_on_Si": 0.21, "share_of_its_oxygens_on_Hf": 0.63}}, "Si_O_Si_bridges": 44, "oxygens_on_one_Si": 8, "O_O_bonds": 0}, "structure_from_the_learned_potentials": {"cell_angstrom": [10.5, 10.5, 29.0], "elements": "Si O Si Si Si O O O O Si O O Si O O O O O Si O O Si O O Si Si O Si O Si O O O O Si O O Si O Si O O O Si Si O Si Si Si O Si O O O Si O O O O O O O O Si O O O O O Si O O Hf O Hf O O O O O O Hf O O O Hf Hf O Hf O O Hf Hf Hf O O Hf O Hf O O Hf Hf Hf O Hf O O O Hf O O Hf Hf Hf O O O O O O Hf O O Hf O O O O O O O O O O Hf O O Hf Hf O O O O O Ca Zr Ca O O Zr O O O Zr Ca O Ca Zr O O O O O", "tags": "00001001110001000001110011011001110110111000011011000011100110111100100022121212221221212222211121112112212222112212212112211122222111111211111111111111111111111111", "positions_angstrom": [[8.664, 9.329, 6.322], [10.185, 8.838, 6.261], [7.684, 6.596, 6.175], [7.259, 2.282, 8.601], [8.883, 8.299, 11.287], [2.057, 10.131, 6.243], [5.978, 1.662, 7.807], [2.807, 5.506, 11.415], [0.181, 7.789, 14.767], [2.828, 2.378, 9.178], [9.453, 3.037, 5.328], [3.985, 9.291, 7.718], [4.941, 5.082, 6.348], [10.091, 10.45, 9.378], [10.035, 4.465, 7.577], [1.264, 8.725, 8.307], [8.048, 9.364, 7.842], [1.68, 3.224, 8.374], [7.469, 8.053, 8.642], [3.774, 10.391, 12.257], [3.561, 7.341, 9.608], [2.425, 0.489, 11.581], [6.226, 5.941, 5.832], [8.746, 0.332, 5.712], [5.276, 4.417, 9.296], [3.996, 6.497, 10.942], [8.416, 2.32, 7.486], [9.101, 0.641, 10.459], [4.14, 3.278, 9.435], [5.539, 1.998, 6.261], [4.389, 0.881, 5.991], [4.552, 2.126, 14.648], [10.323, 8.085, 10.53], [7.78, 1.288, 9.798], [3.386, 0.126, 7.032], [2.482, 1.807, 10.65], [0.607, 5.053, 10.06], [2.026, 5.938, 6.196], [8.88, 9.942, 11.63], [4.922, 9.245, 11.881], [6.747, 3.696, 9.231], [6.88, 1.986, 5.339], [7.811, 8.13, 5.574], [4.512, 8.522, 9.019], [0.859, 4.606, 8.491], [9.936, 1.762, 11.238], [9.948, 2.91, 12.389], [1.22, 8.806, 6.685], [1.235, 5.144, 11.588], [5.232, 5.474, 10.542], [9.922, 4.499, 5.948], [8.8, 5.603, 5.553], [1.813, 5.718, 7.796], [5.887, 7.891, 8.501], [0.382, 6.269, 14.34], [0.882, 3.708, 12.288], [6.158, 9.527, 12.809], [4.932, 5.23, 7.952], [3.539, 5.602, 5.73], [1.753, 9.778, 10.732], [3.942, 9.989, 15.092], [0.9, 5.006, 5.432], [4.95, 9.487, 10.251], [0.641, 9.233, 9.694], [7.748, 8.053, 10.192], [8.519, 7.324, 12.496], [4.967, 3.49, 6.037], [1.839, 7.519, 5.942], [1.628, 0.903, 12.926], [8.409, 1.913, 5.914], [7.998, 6.759, 7.79], [3.024, 1.074, 8.276], [6.199, 5.322, 22.146], [7.311, 3.572, 21.856], [4.214, 9.273, 16.901], [10.032, 0.07, 21.658], [0.58, 0.006, 17.888], [7.641, 1.823, 23.67], [1.143, 10.169, 15.291], [4.832, 1.819, 23.622], [10.031, 3.565, 21.654], [3.535, 0.069, 23.245], [9.47, 5.382, 14.479], [2.062, 0.068, 21.853], [7.312, 0.074, 21.856], [10.021, 10.357, 19.534], [0.947, 1.819, 22.135], [2.713, 3.784, 18.027], [0.949, 8.819, 22.137], [2.39, 8.82, 23.667], [2.39, 1.822, 23.661], [8.787, 3.569, 23.243], [0.949, 5.318, 22.136], [9.98, 3.75, 19.481], [5.551, 3.506, 17.977], [9.027, 5.637, 18.937], [6.2, 8.823, 22.144], [0.814, 8.829, 20.092], [10.475, 7.067, 19.418], [8.068, 3.29, 18.963], [4.783, 0.072, 21.662], [4.952, 7.252, 19.581], [0.243, 8.902, 16.517], [8.786, 0.072, 23.244], [7.643, 5.32, 23.672], [4.206, 3.809, 19.442], [10.084, 1.82, 23.614], [4.833, 5.321, 23.62], [2.061, 7.069, 21.854], [6.196, 1.822, 22.145], [1.833, 2.216, 15.964], [3.301, 0.48, 17.661], [3.535, 7.068, 23.246], [3.533, 3.569, 23.245], [7.376, 9.053, 17.922], [10.03, 7.068, 21.654], [4.833, 8.819, 23.617], [0.918, 7.223, 17.636], [2.39, 5.319, 23.666], [8.256, 0.397, 18.682], [3.263, 1.949, 19.708], [8.789, 7.07, 23.245], [7.643, 8.826, 23.671], [5.891, 5.262, 20.018], [4.437, 0.258, 19.567], [7.058, 5.014, 16.442], [4.782, 7.07, 21.661], [10.085, 5.318, 23.611], [4.782, 3.57, 21.662], [2.062, 3.571, 21.849], [10.085, 8.815, 23.613], [4.207, 4.919, 15.952], [3.816, 8.808, 18.979], [6.105, 8.845, 16.222], [0.452, 1.809, 19.918], [2.685, 5.678, 16.998], [8.801, 9.196, 16.453], [7.311, 7.073, 21.861], [6.909, 1.822, 18.183], [7.172, 5.12, 18.368], [3.633, 7.405, 16.549], [9.04, 8.481, 19.031], [0.121, 3.197, 17.744], [0.798, 5.258, 20.027], [3.628, 5.828, 18.936], [10.472, 3.472, 15.574], [5.658, 3.584, 15.553], [6.066, 0.228, 14.679], [4.442, 7.625, 12.036], [1.366, 5.441, 15.356], [2.74, 1.01, 14.712], [9.719, 2.205, 13.814], [8.764, 3.981, 12.032], [0.709, 6.211, 12.71], [1.822, 1.881, 18.029], [10.212, 10.459, 13.651], [6.141, 8.91, 20.058], [5.673, 6.693, 15.602], [8.043, 5.434, 13.109], [5.873, 1.736, 19.986], [6.383, 4.888, 13.97], [6.904, 2.017, 16.17], [6.451, 7.101, 18.167], [5.771, 0.026, 17.983]]}, "structure_after_r2SCAN": {"cell_angstrom": [10.5, 10.5, 29.0], "elements": "Si O Si Si Si O O O O Si O O Si O O O O O Si O O Si O O Si Si O Si O Si O O O O Si O O Si O Si O O O Si Si O Si Si Si O Si O O O Si O O O O O O O O Si O O O O O Si O O Hf O Hf O O O O O O Hf O O O Hf Hf O Hf O O Hf Hf Hf O O Hf O Hf O O Hf Hf Hf O Hf O O O Hf O O Hf Hf Hf O O O O O O Hf O O Hf O O O O O O O O O O Hf O O Hf Hf O O O O O Ca Zr Ca O O Zr O O O Zr Ca O Ca Zr O O O O O", "tags": "00001001110001000001110011011001110110111000011011000011100110111100100022121212221221212222211121112112212222112212212112211122222111111211111111111111111111111111", "positions_angstrom": [[8.664, 9.329, 6.322], [10.185, 8.838, 6.261], [7.684, 6.596, 6.175], [7.259, 2.282, 8.601], [8.868, 8.42, 11.275], [2.057, 10.131, 6.243], [5.978, 1.662, 7.807], [2.805, 5.551, 11.442], [0.091, 8.004, 14.677], [2.83, 2.386, 9.168], [9.453, 3.037, 5.328], [3.985, 9.291, 7.718], [4.941, 5.082, 6.348], [10.108, 10.513, 9.329], [10.035, 4.465, 7.577], [1.264, 8.725, 8.307], [8.048, 9.364, 7.842], [1.68, 3.224, 8.374], [7.469, 8.053, 8.642], [3.717, 10.44, 12.205], [3.561, 7.353, 9.618], [2.353, 0.514, 11.537], [6.226, 5.941, 5.832], [8.746, 0.332, 5.712], [5.276, 4.423, 9.299], [4.0, 6.518, 10.953], [8.416, 2.32, 7.486], [9.136, 0.728, 10.412], [4.147, 3.278, 9.424], [5.539, 1.998, 6.261], [4.389, 0.881, 5.991], [4.531, 2.412, 14.412], [10.277, 8.147, 10.488], [7.758, 1.29, 9.792], [3.386, 0.126, 7.032], [2.456, 1.842, 10.632], [0.617, 5.083, 10.045], [2.026, 5.938, 6.196], [8.911, 10.063, 11.6], [4.88, 9.307, 11.85], [6.748, 3.705, 9.214], [6.88, 1.986, 5.339], [7.811, 8.13, 5.574], [4.512, 8.522, 9.019], [0.859, 4.606, 8.491], [9.948, 1.932, 11.074], [9.923, 3.013, 12.288], [1.22, 8.806, 6.685], [1.221, 5.232, 11.578], [5.221, 5.489, 10.536], [9.922, 4.499, 5.948], [8.8, 5.603, 5.553], [1.813, 5.718, 7.796], [5.887, 7.891, 8.501], [0.346, 6.491, 14.246], [0.866, 3.815, 12.315], [6.143, 9.605, 12.73], [4.932, 5.23, 7.952], [3.539, 5.602, 5.73], [1.762, 9.787, 10.669], [4.071, 10.292, 14.86], [0.9, 5.006, 5.432], [4.922, 9.516, 10.226], [0.622, 9.272, 9.665], [7.729, 8.121, 10.195], [8.51, 7.49, 12.514], [4.967, 3.49, 6.037], [1.839, 7.519, 5.942], [1.51, 0.947, 12.834], [8.409, 1.913, 5.914], [7.998, 6.759, 7.79], [3.024, 1.074, 8.276], [6.221, 5.716, 21.875], [7.333, 3.966, 21.585], [4.296, 9.572, 16.65], [10.054, 0.464, 21.387], [0.653, 0.424, 17.64], [7.664, 2.217, 23.399], [1.327, 10.281, 15.211], [4.855, 2.214, 23.351], [10.053, 3.959, 21.383], [3.557, 0.463, 22.974], [9.479, 5.541, 14.405], [2.085, 0.463, 21.582], [7.335, 0.468, 21.585], [10.079, 10.782, 19.251], [0.97, 2.213, 21.864], [2.839, 4.114, 17.769], [0.971, 9.214, 21.867], [2.413, 9.214, 23.396], [2.412, 2.216, 23.39], [8.809, 3.964, 22.972], [0.971, 5.712, 21.865], [10.022, 4.136, 19.198], [5.631, 3.879, 17.652], [9.095, 6.02, 18.63], [6.222, 9.218, 21.873], [0.774, 9.211, 19.828], [10.549, 7.402, 19.144], [8.148, 3.676, 18.572], [4.805, 0.466, 21.391], [5.087, 7.618, 19.322], [0.252, 9.185, 16.419], [8.808, 0.466, 22.974], [7.666, 5.715, 23.401], [4.323, 4.138, 19.171], [10.107, 2.214, 23.343], [4.856, 5.715, 23.35], [2.083, 7.464, 21.583], [6.219, 2.217, 21.874], [1.875, 2.443, 15.748], [3.389, 0.788, 17.428], [3.558, 7.463, 22.975], [3.555, 3.964, 22.974], [7.519, 9.448, 17.41], [10.052, 7.462, 21.383], [4.855, 9.213, 23.346], [1.099, 7.503, 17.431], [2.412, 5.713, 23.396], [8.309, 0.728, 18.391], [3.357, 2.284, 19.461], [8.811, 7.464, 22.975], [7.665, 9.22, 23.4], [5.999, 5.625, 19.724], [4.552, 0.568, 19.286], [6.972, 5.537, 16.089], [4.804, 7.464, 21.39], [10.107, 5.712, 23.34], [4.804, 3.964, 21.391], [2.084, 3.965, 21.578], [10.107, 9.209, 23.343], [4.175, 5.257, 15.614], [3.89, 9.119, 18.697], [6.182, 9.099, 15.896], [0.492, 2.179, 19.66], [2.746, 6.021, 16.794], [8.883, 9.818, 15.897], [7.333, 7.467, 21.59], [6.976, 2.19, 17.88], [7.224, 5.533, 18.004], [3.707, 7.721, 16.256], [9.338, 8.852, 18.26], [0.255, 3.59, 17.513], [0.861, 5.625, 19.755], [3.758, 6.179, 18.672], [10.565, 3.667, 15.341], [5.6, 3.908, 15.293], [6.137, 0.574, 14.43], [4.442, 7.667, 12.047], [1.383, 5.696, 15.208], [2.757, 1.216, 14.515], [9.641, 2.297, 13.691], [8.78, 4.122, 11.92], [0.665, 6.365, 12.611], [1.931, 2.222, 17.821], [10.067, 10.534, 13.779], [6.108, 9.363, 19.837], [5.506, 7.062, 14.964], [8.07, 5.57, 13.02], [5.934, 2.133, 19.677], [6.312, 5.057, 13.648], [6.939, 2.376, 15.882], [6.671, 7.559, 18.012], [5.869, 0.353, 17.645]]}, "run_times": ["melt and quench of 2 cells with the learned potential PET-MAD, 64 runs (164 atoms): 1,963 to 5,732 s each on 4 vCPUs (AMD EPYC, Intel Xeon).", "r²SCAN relaxation, 127 runs (164 atoms): 104 to 916 s each on 16 vCPUs (AMD EPYC, Intel Xeon).", "HSE06 single point, 4 runs (164 atoms): 477 to 692 s each on 16 vCPUs (AMD EPYC, Intel Xeon)."]}